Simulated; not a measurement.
{"capacitor": "A film of polar (Pca2₁) ZrO₂ (001), 8 cation planes thick, at the polar bulk's lattice, between Mo(110) electrodes, with 1/2 F added for each outermost cation at the top face", "model": "It's a periodic stack at 0 K, which starts as one domain with abrupt, coherent interfaces, though the search may move their outermost anions. One slab of the electrode joins the film's top to the next image's bottom, which shorts the capacitor. The cell's area is 80.0 Å², each plane has 6 of the film's cations, and the electrodes are strained onto it. Unless a change is named, the film starts stoichiometric, with each face ending in half of a plane of O, one for each outermost cation. Polarisation is counted from the cubic fluorite's, with every O kept between its two planes of cations.", "method": "Plane-wave PAW DFT in VASP 6.6.1 at 520 eV, with 2 irreducible k-points, Gaussian smearing of 0.15 eV and no spin. For each face the learned potential PET-MAD proposed structures, from a basin-hopping search of the registry and the outermost atoms' places, at one orientation of the electrode. Where it found several low ones, they were ranked by three DFT steps each, in a film of 6 cation planes whose middle was held as in the bulk. The whole stack's atoms and its third cell vector were then relaxed in r²SCAN+rVV10, with PET-MAD proposing the steps. Every other method is a single point on that structure. A barrier is the distance from the Fermi level to the film's band edge, extrapolated to its outermost cations along the straight line of the electrostatic potential at its middle's atoms, whose slope is the field. In a polar (001) fluorite that line is fitted with a tail from each face, which falls to 31% a plane, so its field is the one that the middle would have without the faces' distortions. r²SCAN+rVV10's edges are those of a crystal that repeats the film's middle, on a Γ-centred mesh and without spin–orbit coupling. Each other method's edges are those, moved by its difference from r²SCAN+rVV10 in the bulk. r²SCAN+rVV10, PBEsol, LDA and RPBE, whose gaps are too small, are each self-consistent in the whole stack, as is TASK, whose gap is wider. The values with HSE06's edges keep r²SCAN+rVV10's potential and Fermi level in the stack. The polarisation is the Berry phase of the crystal that repeats the middle, and the displacement field adds the electrons' response to the film's field, by PBEsol's optical permittivity. A layer's offset is null where it lacks a fifth or more of the bulk's anions. A contact is a pair within 1.2 times the sum of its covalent radii, and isn't a bond where anions lie between two metals.", "known_errors": "These ideal interfaces miss our marks against measured ones, which are rough, oxidised and full of defects. Our 52 barriers with HSE06's edges are a mean of 0.6 eV (28%) off, counting three that we couldn't calculate as wholly wrong, and their changes between electrodes 0.47 eV (94%), with 71% of signs right. In GaN the Fermi level always came out too near the valence band, by up to 1.2 eV. In our own tests, HSE06 in the whole stack differed from its edges alone by a mean of 0.15 eV, and by up to 0.7 (25%). An electrode twice as thick moved two stacks' barriers by up to 0.07 eV (3%), and Quantum ESPRESSO matched VASP's PBEsol barriers to a mean of 0.01 eV (under 1%). The barriers' changes on switching also miss our mark. Eight are a mean of 0.7 eV (130%) from measured ones, which is worse than guessing no change. SrRuO₃'s screening length on BaTiO₃ is 2.1 and 3.4 times two measured ones. An electrode twice as thick moved two stacks' changes by 0.05 eV (14 and 10%). The four built-in voltages that we checked against measurements were a mean of 1.3 V (about 190%) off, and two had the wrong sign. These energies have no measured values to be checked against. Faces of nearly the same energy can have very different barriers, and the search can miss a lower one. Between HfO₂, Hf₀.₅Zr₀.₅O₂ and ZrO₂ on one electrode, beyond the usual shift between those films, 30% of the barriers differed by over 0.25 eV (14% of their mean), and the worst by 2.5 eV, which can reverse the change on switching. So such a difference may come from the face that was found, and not from the film or electrode.", "numerical_checks": {"polarised_upwards": "The relaxation took 9 DFT points, and left a largest force of 0.014 eV/Å. With the faces' tails fitted, r²SCAN+rVV10's voltage across the film, as the top's barrier less the bottom's, is 0.12 V, where a plain line gives -0.03. A single point with spin ended with no moment over 0.05 µB. A finer k-mesh moves PBEsol's barriers by up to 0.012 eV (0.3% of its gap), and the voltage across the film from 0.135 to 0.138 V (by 3%).", "polarised_downwards": "The relaxation took 20 DFT points, and left a largest force of 0.036 eV/Å. With the faces' tails fitted, r²SCAN+rVV10's voltage across the film, as the top's barrier less the bottom's, is 0.04 V, where a plain line gives 0.23. A single point with spin ended with no moment over 0.05 µB. A finer k-mesh moves PBEsol's barriers by up to 0.019 eV (0.5% of its gap), and the voltage across the film from 0.029 to 0.003 V (by 90%)."}, "the_film's_bulk": {"lattice": "stress-free", "atoms_in_its_cell": 12, "that_cell's_r²SCAN+rVV10_edges_A": [5.269, 5.059, 5.081], "angles_deg": [90.0, 90.0, 90.0], "gaps_eV": {"r²SCAN+rVV10": 4.39, "PBEsol": 3.83, "LDA": 3.79, "RPBE": 3.93, "TASK": 5.1, "HSE06": 5.53}, "the_polar_phase's_r²SCAN+rVV10_polarisation_across_the_film_uC_per_cm2": 54.3, "its_PBEsol_optical_permittivity": 5.43}, "the_electrodes": {"crystal": "bcc Mo", "face": "Mo(110)", "r²SCAN+rVV10_bulk_a_b_c_A": [3.14, 3.14, 3.14], "principal_strains_to_fit_the_film_percent": [3.0, 1.2], "atomic_planes": 5, "atoms_in_its_first_plane": {"Mo": 11}}, "on_switching": {"about": "Each polarity has its own lowest interfaces, so these include any change in their bonding or registry, which a real electrode may not follow. The effective screening length is ε₀ times the barrier's change over the displacement field's, and is negative where that bonding outweighs the imperfect screening.", "the_bottom_electrode": {"electron_barrier_with_the_polarisation_pointing_away_less_towards_it_eV": {"r²SCAN+rVV10": 0.0, "PBEsol": -0.01, "LDA": 0.0, "RPBE": -0.01, "TASK": -0.01, "the_methods_agree_in_sign": "too close to tell", "PBEsol_on_a_finer_k-mesh": -0.02}, "r²SCAN+rVV10_effective_screening_length_A": 0.0}, "the_top_electrode": {"electron_barrier_with_the_polarisation_pointing_away_less_towards_it_eV": {"r²SCAN+rVV10": -0.08, "PBEsol": -0.1, "LDA": -0.1, "RPBE": -0.1, "TASK": -0.08, "the_methods_agree_in_sign": "yes", "PBEsol_on_a_finer_k-mesh": -0.11}, "r²SCAN+rVV10_effective_screening_length_A": -0.006}, "built-in_voltage_as_the_top's_electron_barrier_less_the_bottom's_interpolated_to_no_displacement_field_V": {"r²SCAN+rVV10": 0.08, "PBEsol": 0.08, "LDA": 0.09, "RPBE": 0.08, "TASK": 0.08, "the_methods_agree_in_sign": "yes"}, "mean_of_the_two_electron_barriers_upwards_less_downwards_eV": {"r²SCAN+rVV10": 0.04, "PBEsol": 0.04, "LDA": 0.05, "RPBE": 0.04, "TASK": 0.04, "the_methods_agree_in_sign": "too close to tell"}, "energy_polarised_upwards_less_downwards_J_per_m2": {"r²SCAN+rVV10": -0.11, "PBEsol": -0.13, "LDA": -0.1, "RPBE": -0.18, "the_methods_agree_in_sign": "yes", "PBEsol_on_a_finer_k-mesh": -0.12}, "r²SCAN+rVV10_voltage_on_the_top_electrode_that_would_make_both_equally_stable_to_first_order_V": 0.11}, "what_the_change_does": {"about": "These are against the same capacitor with no change. The changed face was searched afresh, so they include any change in its reconstruction or registry, which can outweigh a small change's own effect. The F comes from F₂ at 0 K, with no zero-point energy or correction of the molecule's binding.", "without_the_change": "It stays polar, with 98% of the bulk's polarisation across its middle.", "polarised_upwards": {"outcome": "It stays polar, with 101% of the bulk's polarisation across its middle.", "shift_of_the_top's_electron_barrier_eV": {"r²SCAN+rVV10": 0.15, "PBEsol": 0.15, "LDA": 0.16, "RPBE": 0.15, "TASK": 0.14, "the_methods_agree_in_sign": "yes"}, "energy_of_the_change_eV_for_each_atom_added": {"r²SCAN+rVV10": -4.44, "PBEsol": -3.94, "LDA": -4.29, "RPBE": -3.68, "the_methods_agree_in_sign": "yes", "PBEsol_on_a_finer_k-mesh": -3.95}}, "polarised_downwards": {"outcome": "It stays polar, with 97% of the bulk's polarisation across its middle.", "shift_of_the_top's_electron_barrier_eV": {"r²SCAN+rVV10": 0.04, "PBEsol": 0.03, "LDA": 0.04, "RPBE": 0.03, "TASK": 0.04, "the_methods_agree_in_sign": "too close to tell"}, "energy_of_the_change_eV_for_each_atom_added": {"r²SCAN+rVV10": -4.25, "PBEsol": -3.73, "LDA": -4.12, "RPBE": -3.37, "the_methods_agree_in_sign": "yes", "PBEsol_on_a_finer_k-mesh": -3.75}}}, "polarised_upwards": {"outcome": "It stays polar, with 101% of the bulk's polarisation across its middle.", "between_the_outermost_cation_planes_A": 17.76, "barriers_at_the_bottom_and_top_eV": {"HSE06's edges on r²SCAN+rVV10's line-up": {"for_electrons": [1.82, 1.95], "for_holes": [3.71, 3.59]}, "r²SCAN+rVV10": {"for_electrons": [1.41, 1.54], "for_holes": [2.99, 2.86]}, "PBEsol": {"for_electrons": [1.18, 1.31], "for_holes": [2.66, 2.52]}, "LDA": {"for_electrons": [1.14, 1.28], "for_holes": [2.66, 2.52]}, "RPBE": {"for_electrons": [1.23, 1.37], "for_holes": [2.71, 2.57]}, "TASK": {"for_electrons": [1.7, 1.82], "for_holes": [3.41, 3.29]}, "PBEsol_on_a_finer_k-mesh": {"for_electrons": [1.18, 1.32], "for_holes": [2.65, 2.51]}}, "upward_field_in_the_film_MV_per_cm": {"r²SCAN+rVV10": 0.7, "PBEsol": 0.8, "LDA": 0.8, "RPBE": 0.8, "TASK": 0.7}, "r²SCAN+rVV10_in_the_middle": {"upward_polarisation_of_its_structure_at_no_field_uC_per_cm2": 54.8, "upward_displacement_field_uC_per_cm2": 55.1, "strain_across_the_film_percent": -0.1}, "r²SCAN+rVV10_cation_planes_from_the_bottom": {"height_A": [0.0, 2.51, 5.06, 7.6, 10.14, 12.68, 15.2, 17.76], "cations'_offset_above_their_layer's_anions_A": [null, 0.28, 0.29, 0.29, 0.29, 0.3, 0.29, null], "that_offset_in_the_bulk_A": [0.29, 0.29, 0.29, 0.29, 0.29, 0.29, 0.29, 0.29], "states_at_the_Fermi_level_per_eV_and_cation": [0.079, 0.0046, 0.00024, 2.2e-05, 3.1e-05, 0.00037, 0.0053, 0.11], "cations'_mean_Bader_charge_e": [2.45, 2.68, 2.68, 2.68, 2.68, 2.68, 2.68, 2.44]}, "r²SCAN+rVV10_interfaces": {"bottom": {"outermost_cations_to_the_electrode's_first_plane_A": 2.79, "that_plane's_buckling_A": 0.27, "outermost_non-metals'_heights_beyond_those_cations_A": {"O": [1.16, 1.19, 1.24, 1.36, 1.37, 1.5]}, "contacts_from_the_film_to_the_electrode": [{"pair": "O–Mo", "per_nm2": 18.8, "shortest_and_mean_A": [2.06, 2.18]}, {"pair": "Zr–Mo", "per_nm2": 26.3, "shortest_and_mean_A": [2.93, 3.41]}], "Bader_charge_of_the_electrode's_nearer_half_e_per_nm2": 3.11, "outermost_non-metals'_mean_Bader_charges_e": {"O": -1.25}, "search": "PET-MAD relaxed 192 structures, and DFT tried 4. In J/m² over the chosen one they had 0.00, 0.04, 0.07, 0.21 in r²SCAN+rVV10, roughly, and 0.00, 0.04, 0.13, 0.20 on PET-MAD."}, "top": {"outermost_cations_to_the_electrode's_first_plane_A": 2.78, "that_plane's_buckling_A": 0.34, "outermost_non-metals'_heights_beyond_those_cations_A": {"F": [0.1, 0.22, 0.41], "O": [0.6, 0.62, 0.62, 1.12, 1.2, 1.23]}, "contacts_from_the_film_to_the_electrode": [{"pair": "O–Mo", "per_nm2": 11.3, "shortest_and_mean_A": [2.06, 2.15]}, {"pair": "F–Mo", "per_nm2": 1.3, "shortest_and_mean_A": [2.47, 2.47]}, {"pair": "Zr–Mo", "per_nm2": 25.0, "shortest_and_mean_A": [2.94, 3.37]}], "Bader_charge_of_the_electrode's_nearer_half_e_per_nm2": 1.82, "outermost_non-metals'_mean_Bader_charges_e": {"F": -0.82, "O": -1.25}, "search": "PET-MAD relaxed 192 structures, and DFT tried 4. In J/m² over the chosen one they had 0.00, 0.01, 0.11, 0.06 in r²SCAN+rVV10, roughly, and 0.00, 0.00, 0.03, 0.03 on PET-MAD."}}, "r²SCAN+rVV10_structure": {"formula": "O96Zr48F3Mo55", "cell_A": [[5.269, 0.0, 0.0], [0.0, 15.177, 0.0], [1.523, 0.343, 31.948]], "only_these_atoms_are_printed": "those from 0.7 Å inside the outermost cations' planes to 3.7 Å outside", "atoms_x_y_z_A": "Mo 0.70 14.72 -2.94; Mo 3.45 13.18 -2.92; Mo 2.14 6.33 -2.90; Mo 3.91 10.63 -2.85; Mo 4.96 5.00 -2.84; Mo 2.45 3.51 -2.75; Mo 1.56 9.33 -2.73; Mo 1.00 11.89 -2.73; Mo 3.04 0.77 -2.69; Mo 4.41 7.65 -2.67; Mo 5.23 2.09 -2.66; O 1.37 4.96 -1.50; O 3.40 9.19 -1.37; O 4.17 3.68 -1.36; O 0.74 13.48 -1.24; O 3.31 14.36 -1.19; O 0.66 8.33 -1.16; Zr 5.09 15.05 -0.07; Zr 2.47 7.67 -0.02; Zr 5.11 10.04 -0.02; Zr 2.45 12.75 -0.01; Zr 2.62 2.53 0.03; Zr 5.16 5.01 0.09; O 0.83 1.58 0.60; O 3.43 6.01 0.69; Zr 2.86 9.92 17.65; Zr 0.23 12.84 17.66; Zr 2.90 14.97 17.79; Zr 0.27 7.61 17.79; Zr 0.09 2.68 17.82; Zr 2.87 5.00 17.82; F 2.10 11.84 17.86; F 4.92 10.81 17.98; F 1.96 1.73 18.16; O 4.56 0.90 18.35; O 1.12 5.87 18.37; O 3.75 6.75 18.38; O 3.85 13.29 18.87; O 1.70 8.75 18.96; O 1.28 14.16 18.99; Mo 1.15 5.31 20.38; Mo 3.68 6.71 20.44; Mo 1.73 2.61 20.45; Mo 4.47 1.26 20.45; Mo 4.08 3.94 20.46; Mo 2.71 12.15 20.46; Mo 3.02 9.56 20.57; Mo 5.05 13.65 20.58; Mo 0.23 10.88 20.65; Mo 0.67 8.11 20.71; Mo 2.07 15.10 20.72"}}, "polarised_downwards": {"outcome": "It stays polar, with 97% of the bulk's polarisation across its middle.", "between_the_outermost_cation_planes_A": 17.72, "barriers_at_the_bottom_and_top_eV": {"HSE06's edges on r²SCAN+rVV10's line-up": {"for_electrons": [1.82, 1.87], "for_holes": [3.73, 3.69]}, "r²SCAN+rVV10": {"for_electrons": [1.42, 1.46], "for_holes": [3.0, 2.96]}, "PBEsol": {"for_electrons": [1.19, 1.21], "for_holes": [2.67, 2.64]}, "LDA": {"for_electrons": [1.14, 1.18], "for_holes": [2.67, 2.63]}, "RPBE": {"for_electrons": [1.24, 1.27], "for_holes": [2.71, 2.69]}, "TASK": {"for_electrons": [1.7, 1.74], "for_holes": [3.42, 3.39]}, "PBEsol_on_a_finer_k-mesh": {"for_electrons": [1.21, 1.21], "for_holes": [2.65, 2.64]}}, "upward_field_in_the_film_MV_per_cm": {"r²SCAN+rVV10": 0.2, "PBEsol": 0.2, "LDA": 0.2, "RPBE": 0.1, "TASK": 0.2}, "r²SCAN+rVV10_in_the_middle": {"upward_polarisation_of_its_structure_at_no_field_uC_per_cm2": -52.8, "upward_displacement_field_uC_per_cm2": -52.7, "strain_across_the_film_percent": -0.1}, "r²SCAN+rVV10_cation_planes_from_the_bottom": {"height_A": [0.0, 2.49, 5.01, 7.55, 10.09, 12.63, 15.18, 17.72], "cations'_offset_above_their_layer's_anions_A": [null, -0.29, -0.29, -0.29, -0.28, -0.28, -0.27, null], "that_offset_in_the_bulk_A": [-0.29, -0.29, -0.29, -0.29, -0.29, -0.29, -0.29, -0.29], "states_at_the_Fermi_level_per_eV_and_cation": [0.15, 0.0079, 0.00063, 4.6e-05, 1.7e-05, 0.00015, 0.0027, 0.053], "cations'_mean_Bader_charge_e": [2.25, 2.67, 2.68, 2.68, 2.68, 2.68, 2.68, 2.59]}, "r²SCAN+rVV10_interfaces": {"bottom": {"outermost_cations_to_the_electrode's_first_plane_A": 2.55, "that_plane's_buckling_A": 0.4, "outermost_non-metals'_heights_beyond_those_cations_A": {"O": [0.25, 0.26, 0.49, 0.86, 0.87, 1.25]}, "contacts_from_the_film_to_the_electrode": [{"pair": "O–Mo", "per_nm2": 12.5, "shortest_and_mean_A": [2.09, 2.18]}, {"pair": "Zr–Mo", "per_nm2": 27.5, "shortest_and_mean_A": [2.79, 3.22]}], "the_film_is_reconstructed_here": "Its atoms under the outermost cations lie up to 0.8 Å from the bulk's sites.", "Bader_charge_of_the_electrode's_nearer_half_e_per_nm2": 0.56, "outermost_non-metals'_mean_Bader_charges_e": {"O": -1.26}, "search": "PET-MAD relaxed 192 structures, and DFT tried 4. In J/m² over the chosen one they had 0.16, 0.07, 0.00, 0.05 in r²SCAN+rVV10, roughly, and -0.09, -0.02, 0.00, 0.00 on PET-MAD."}, "top": {"outermost_cations_to_the_electrode's_first_plane_A": 3.01, "that_plane's_buckling_A": 0.41, "outermost_non-metals'_heights_beyond_those_cations_A": {"F": [1.01, 1.07, 1.33], "O": [1.25, 1.26, 1.32, 1.37, 1.52, 1.77]}, "contacts_from_the_film_to_the_electrode": [{"pair": "O–Mo", "per_nm2": 17.5, "shortest_and_mean_A": [2.05, 2.17]}, {"pair": "F–Mo", "per_nm2": 5.0, "shortest_and_mean_A": [2.18, 2.27]}, {"pair": "Zr–Mo", "per_nm2": 21.3, "shortest_and_mean_A": [3.13, 3.49]}], "Bader_charge_of_the_electrode's_nearer_half_e_per_nm2": 4.71, "outermost_non-metals'_mean_Bader_charges_e": {"F": -0.79, "O": -1.23}, "search": "PET-MAD relaxed 192 structures, and DFT tried 4. In J/m² over the chosen one they had 0.00, 0.08, 0.03, 0.09 in r²SCAN+rVV10, roughly, and 0.00, 0.07, 0.08, 0.10 on PET-MAD."}}, "r²SCAN+rVV10_structure": {"formula": "O96Zr48F3Mo55", "cell_A": [[5.269, 0.0, 0.0], [0.0, 15.177, 0.0], [-0.882, 3.443, 31.912]], "only_these_atoms_are_printed": "those from 0.7 Å inside the outermost cations' planes to 3.7 Å outside", "atoms_x_y_z_A": "Mo 5.16 12.25 -2.73; Mo 2.70 10.78 -2.68; Mo 0.85 6.65 -2.60; Mo 1.19 3.88 -2.59; Mo 2.16 13.52 -2.57; Mo 3.75 5.24 -2.57; Mo 1.52 1.15 -2.57; Mo 3.89 2.48 -2.57; Mo 4.52 15.01 -2.48; Mo 3.10 7.88 -2.38; Mo 0.42 9.53 -2.32; O 4.23 11.04 -1.25; O 3.53 13.74 -0.87; O 3.78 3.81 -0.86; O 1.11 3.97 -0.49; O 3.21 8.20 -0.26; O 0.63 9.35 -0.25; Zr 5.20 2.43 -0.09; Zr 2.50 0.18 -0.08; Zr 2.49 5.32 -0.08; Zr 5.15 7.49 -0.02; Zr 2.56 10.08 0.08; Zr 5.13 12.72 0.20; O 1.78 4.12 17.06; Zr 2.83 12.62 17.60; Zr 0.27 10.02 17.67; Zr 0.11 0.20 17.71; Zr 2.73 7.56 17.78; Zr 0.07 5.17 17.78; Zr 2.74 2.44 17.78; F 4.67 11.78 18.73; F 1.95 11.09 18.79; O 4.32 6.71 18.97; O 1.73 0.92 18.98; O 4.34 1.67 19.04; F 3.91 9.43 19.05; O 1.27 8.56 19.09; O 1.62 5.92 19.24; O 5.26 14.27 19.49; Mo 3.34 5.81 20.58; Mo 3.87 3.18 20.60; Mo 0.36 7.35 20.62; Mo 1.77 14.39 20.64; Mo 1.45 2.01 20.73; Mo 4.10 0.40 20.73; Mo 0.98 4.53 20.73; Mo 4.56 12.83 20.76; Mo 2.56 8.86 20.80; Mo 2.20 11.63 20.89; Mo 4.97 10.17 20.99"}}, "run_times": ["r²SCAN+rVV10 relaxation of the film's bulk crystal in VASP (12 atoms): 608 s on 32 vCPUs (AMD EPYC).", "r²SCAN+rVV10, PBEsol, LDA, RPBE, TASK band edges of the film's bulk crystal in VASP (12 atoms): 92 s on 32 vCPUs (AMD EPYC).", "HSE06 band edges of the film's bulk crystal in VASP (12 atoms): 2,387 s on 32 vCPUs (AMD EPYC).", "r²SCAN+rVV10 Berry phases and PBEsol optical permittivity of the film's bulk crystal in VASP (12 atoms): 736 s on 32 vCPUs (AMD EPYC).", "r²SCAN+rVV10 relaxation of an electrode's bulk crystal in VASP (2 atoms): 164 s on 16 vCPUs (AMD EPYC).", "r²SCAN+rVV10 relaxation and single points of a molecule in VASP (2 atoms): 257 s on 16 vCPUs (AMD EPYC).", "search for an interface's structure with the learned potential PET-MAD, 4 runs (127 to 130 atoms): 561 to 832 s each on 32 vCPUs (AMD EPYC).", "first relaxation of a capacitor with the learned potential PET-MAD, 18 runs (163 to 202 atoms): 13 to 83 s each on 8 vCPUs (AMD EPYC, Intel Xeon).", "r²SCAN+rVV10 relaxation of a capacitor in VASP, with steps from PET-MAD, 21 runs (163 to 202 atoms): 1,370 to 6,405 s each on 32 vCPUs (AMD EPYC, Intel Xeon).", "r²SCAN+rVV10 single point of a capacitor in VASP, with Bader charges by critic2, 3 runs (199 to 202 atoms): 1,000 to 1,140 s each on 32 vCPUs (AMD EPYC, Intel Xeon).", "PBEsol, LDA, RPBE single points of a capacitor in VASP, 3 runs (199 to 202 atoms): 1,103 to 1,703 s each on 32 vCPUs (AMD EPYC, Intel Xeon).", "PBEsol single point of a capacitor in VASP, 3 runs (199 to 202 atoms): 738 to 1,177 s each on 32 vCPUs (AMD EPYC, Intel Xeon).", "r²SCAN+rVV10 single point of a capacitor with spin in VASP, 3 runs (199 to 202 atoms): 2,459 to 3,364 s each on 32 vCPUs (AMD EPYC, Intel Xeon).", "TASK single point of a capacitor in VASP, 3 runs (199 to 202 atoms): 1,000 to 1,677 s each on 32 vCPUs (AMD EPYC, Intel Xeon).", "r²SCAN+rVV10 band edges and Berry phase of a crystal that repeats the film's middle in VASP, 3 runs (12 atoms): 80 to 98 s each on 32 vCPUs (AMD EPYC, Intel Xeon)."]}